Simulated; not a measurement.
{"material": "LaGa₂ on AlSb(001)", "family": "metallic compounds on III–V and II–VI semiconductors", "design": {"semiconductor": "AlSb", "face": "(001)", "contact": "LaGa2"}, "name": "LaGa₂ on AlSb(001)", "semiconductor": "AlSb", "semiconductor_face": "(001)", "contact": "LaGa2", "contact_structure": "relaxed from COD 8101139", "contact_space_group": "P6/mmm", "spin": "none, so any magnetic order is left out", "terminating_element": null, "segregated_element": null, "method": "Periodic cells of alternating semiconductor and contact, each with two interfaces and its own orientation of the contact, which takes the strain. The learned potential PET-MAD chose each cell's endings and arrangement. Our DFT code then relaxed all but the semiconductor's middle in r²SCAN (PAW, 480 eV). A barrier joins r²SCAN's Fermi level to the bulk's HSE06 band edges through the electrostatic potential in that middle, with spin–orbit coupling in the valence edge. It and the interface energy are means of the cell's two interfaces. The interface energy is against the bulk semiconductor and the strained contact, whose strain energy is the learned potential's, at the chemical potentials given, which are in the middle of any range that is left free, and against the pure element for any added atoms. That with no reservoir has each cell at the potentials that favour it least, of those that the two crystals allow. A relaxation has settled once its forces are under 0.12 eV/Å and the next step promises under 0.03 eV, or once they are under 0.35 eV/Å and two steps have gained under 0.03 eV.", "check_against_measurements": {"summary": "This method failed its comparison with measurements on such contacts. Against 47 published barriers of cleanly laid contacts on III–V crystals, nearly all pure metals and two on an antimony-covered face, it was 0.30 eV off (root mean square), and 0.19 eV too low on average. The difference between two contacts on one crystal was 0.22 eV off, which is worse than the 0.17 eV of predicting none, though the difference between two semiconductors under one metal did beat that. These compounds, the ordered alloys and interface energies are unchecked. So these values are this method's, and aren't known to be a real contact's.", "properties": {}}, "notes": ["every interface is clean and at 0 K; the search lets the outer 3 to 4 Å of each crystal mix, which for a reactive metal can take up most or all of the contact, as that may be only 11 Å thick", "the search is short and can miss the lowest arrangement, and the barriers have no image lowering or band bending", "the k-mesh is shifted to leave out the zone's centre, so states at a band's very edge aren't sampled; a negative barrier means that the Fermi level lies in the band, and its size is rough", "VASP supplied the band edges' small steps from the k-mesh to the true extrema, and the spin–orbit shift"], "caution": "Some of these results are doubtful; see the notes after them.", "electron_barrier_eV": 0.62, "hole_barrier_eV": 0.95, "hse06_band_gap_eV": 1.57, "interface_energy_J_per_m2": -0.18, "interface_energy_with_no_reservoir_J_per_m2": 0.71, "values_are": "means over the cells", "cells_without_a_result": 0, "barrier_standard_error_eV": 0.41, "barrier_standard_error_is": "from the difference between a cell's two interfaces", "chemical_potentials_against_the_elements_eV": {"Al": -0.27, "Sb": -0.27, "La": -1.23, "Ga": -0.62}, "cells": [{"contact_face": "(10-10)", "contact_strains_percent": [1.7, -2.6], "area_angstrom2": 38.2, "formula": "Al14Ga12La9Sb16", "electron_barrier_eV": 0.62, "hole_barrier_eV": 0.95, "interface_energy_J_per_m2": -0.18, "rough_electron_barriers_at_the_semiconductors_upper_and_lower_faces_from_the_field_in_its_middle_eV": [1.03, 0.2], "k_mesh": [4, 4, 1], "largest_force_eV_per_angstrom": 0.093, "relaxation_settled": true, "thickest_mixed_layer_angstrom": 2.3, "contact_atoms": 21, "contact_atoms_over_3.6_angstrom_from_the_semiconductors": 12, "structure_from_the_learned_potential": {"lattice_angstrom": [[4.37, 4.37, 0.0], [-4.37, 4.37, 0.0], [-2.181, -2.152, 36.097]], "species": ["Ga", "Ga", "Ga", "Ga", "La", "La", "Sb", "Sb", "Al", "Al", "Sb", "Sb", "Al", "Al", "Sb", "Sb", "Al", "Al", "Sb", "Sb", "Al", "Al", "Sb", "Sb", "Al", "Al", "Sb", "Sb", "Al", "Al", "Sb", "Sb", "La", "Al", "Al", "Sb", "Sb", "La", "La", "Ga", "Ga", "Ga", "Ga", "La", "La", "Ga", "Ga", "Ga", "Ga", "La", "La"], "cartesian_positions_angstrom": [[-0.005, 4.6, -13.93], [-0.005, 0.23, -13.93], [-2.191, 4.135, -12.813], [2.179, 4.134, -12.814], [-0.002, 6.591, -11.508], [-0.002, 2.221, -11.508], [-2.186, 4.454, -10.095], [2.185, 4.454, -10.095], [0.001, 4.361, -8.497], [-4.369, 4.361, -8.497], [0.0, 2.176, -6.97], [0.0, 6.547, -6.97], [-2.185, 2.185, -5.408], [2.185, 2.185, -5.408], [-2.185, 4.37, -3.863], [2.185, 4.37, -3.863], [0.0, 0.0, -2.318], [0.0, 4.37, -2.318], [0.0, 2.185, -0.772], [0.0, 6.555, -0.772], [2.185, 6.555, 0.772], [2.185, 2.185, 0.772], [-2.185, 4.37, 2.318], [2.185, 4.37, 2.318], [0.0, 0.0, 3.863], [0.0, 4.37, 3.863], [0.0, 2.185, 5.408], [0.0, 6.555, 5.408], [-2.221, 2.184, 6.942], [2.219, 2.185, 6.937], [2.194, 4.367, 8.537], [-2.184, 4.372, 8.538], [-0.0, 2.184, 9.705], [0.01, 5.273, 10.171], [0.009, 7.827, 10.186], [-2.122, 6.609, 12.098], [2.125, 6.608, 12.097], [0.005, 4.378, 13.383], [0.004, 0.05, 13.385], [-2.185, 6.444, 14.757], [2.189, 6.444, 14.758], [0.001, 6.736, 15.926], [0.002, 2.359, 15.937], [-2.178, 4.389, 17.186], [2.193, 4.389, 17.186], [-0.002, 6.559, 18.416], [-0.002, 2.189, 18.426], [2.184, 2.172, 19.669], [-2.19, 2.172, 19.669], [0.006, 0.013, 20.898], [0.006, 4.385, 20.898]]}, "structure_relaxed_in_r2scan": {"lattice_angstrom": [[4.37, 4.37, 0.0], [-4.37, 4.37, 0.0], [-2.184, -2.125, 35.888]], "species": ["Ga", "Ga", "Ga", "Ga", "La", "La", "Sb", "Sb", "Al", "Al", "Sb", "Sb", "Al", "Al", "Sb", "Sb", "Al", "Al", "Sb", "Sb", "Al", "Al", "Sb", "Sb", "Al", "Al", "Sb", "Sb", "Al", "Al", "Sb", "Sb", "La", "Al", "Al", "Sb", "Sb", "La", "La", "Ga", "Ga", "Ga", "Ga", "La", "La", "Ga", "Ga", "Ga", "Ga", "La", "La"], "cartesian_positions_angstrom": [[-0.001, 4.545, -13.804], [-0.0, 0.175, -13.804], [-2.186, 4.088, -12.727], [2.184, 4.088, -12.727], [0.0, 6.539, -11.44], [-0.0, 2.169, -11.44], [-2.184, 4.428, -10.036], [2.186, 4.428, -10.035], [0.001, 4.352, -8.477], [-4.369, 4.353, -8.476], [0.0, 2.167, -6.95], [0.0, 6.537, -6.95], [-2.185, 2.185, -5.408], [2.185, 2.185, -5.408], [-2.185, 4.37, -3.863], [2.185, 4.37, -3.863], [0.0, 0.0, -2.318], [0.0, 4.37, -2.318], [0.0, 2.185, -0.772], [0.0, 6.555, -0.772], [2.185, 6.555, 0.772], [2.185, 2.185, 0.772], [-2.185, 4.37, 2.318], [2.185, 4.37, 2.318], [0.0, 0.0, 3.863], [0.0, 4.37, 3.863], [0.0, 2.185, 5.408], [0.0, 6.555, 5.408], [-2.223, 2.191, 6.951], [2.223, 2.191, 6.951], [2.187, 4.377, 8.538], [-2.184, 4.377, 8.538], [0.001, 2.192, 9.753], [0.003, 5.287, 10.194], [0.002, 7.832, 10.205], [-2.117, 6.555, 12.097], [2.12, 6.554, 12.098], [0.001, 4.36, 13.406], [0.001, 0.025, 13.409], [-2.187, 6.628, 14.746], [2.187, 6.629, 14.746], [0.0, 6.501, 15.882], [-0.0, 2.127, 15.891], [-2.184, 4.396, 17.146], [2.187, 4.396, 17.146], [-0.0, 6.59, 18.365], [-0.0, 2.224, 18.368], [2.187, 2.155, 19.588], [-2.187, 2.155, 19.588], [0.001, 0.018, 20.807], [0.001, 4.387, 20.808]]}}], "notes_on_the_results": {"notes": ["in cell 1 the two interfaces together are rich in the semiconductor's anions, as the search could choose among a face's endings and add atoms; a real contact with fewer to draw on could have another barrier", "in its cell the two crystals have mixed, so the interface isn't abrupt: the barrier there is that of the mixed layer found, and not of the contact's own crystal and face, and the interface energy includes the heat of that reaction, as far as this thin cell and short search let it go", "the search could add or remove atoms at the chemical potentials given, as if from a reservoir, and the interface energy includes what that gained; had the two crystals been their only source, with pure elements left over, the same cells would give 0.71 J/m², or less if those elements reacted in turn"]}, "run_times": ["structure search with the learned potential PET-MAD (51 atoms): 387 s on 16 vCPUs (AMD EPYC).", "r²SCAN relaxation in our DFT code (51 atoms): 49 s on 16 vCPUs (AMD EPYC).", "r²SCAN single point in our DFT code (51 atoms): 103 s on 16 vCPUs (AMD EPYC)."]}